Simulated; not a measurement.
{"material": "amorphous SiO₂/largely crystalline HfO₂ with an oxide layer of 75% Ga and 25% Sn", "family": "dipole layers between amorphous silica and largely crystalline hafnia", "design": {"dopant": "Ga", "codopant": "Sn", "share": 25}, "added_cations_1e14_per_cm2": {"Ga": 5.44, "Sn": 1.81}, "method": "Learned potentials made this structure. NEP89 quenched the two films, and PET-MAD relaxed them, and then, with every mass set to 25 u, melted the middle of the stack at 5000 K, held it at 3200 K for 4.5 ps, cooled it to 1400 K in 9 ps and then to 100 K, and relaxed it. r²SCAN at 500 eV (PAW, Γ point, dipole correction) then relaxed it for up to 12 steps, towards 0.12 eV/Å. Atoms tagged 0 stayed where the potentials put them, and those tagged 2 moved as one body. The undoped stacks' and crystalline oxides' values were calculated beforehand in the DFT code, with the same PAW files. A threshold shift is the vacuum step of a blank, which is the same stack with a layer of HfO₂, less this stack's.", "check_against_measurements": "This method missed its check: for six elements, differences between mean shifts were 0.32 V off, where 0.25 was allowed and predicting no change gives 0.44. That supports a large change's direction, and not its size. The other quantities are unchecked. No measured shift was compared for Ga. No measured shift was compared for Sn.", "limits": "There is no silicon channel, gate metal or fixed charge, and the layer was put at the interface by hand. The potentials have no explicit long-range electrostatics. PET-MAD's energies favour large dipoles more than r²SCAN's do, so it probably exaggerates differences between layers. The slab's free faces can set its gap. The melt's height is fixed by an assumed volume for each oxide, which the added thickness mostly repeats.", "note": "This is one small glass. Its step scatters from glass to glass by 0.6 to 1.2 V, depending on the layer, so only the mean of many is a prediction. A state's shares are as the DFT code divides it among the atoms, and another division would give other shares.", "zero_of_the_shifts": "The blank only adds HfO₂ to HfO₂, which should shift nothing, yet its vacuum step lies 0.26 ± 0.05 V from that of the stack with no layer, for an unknown cause. So the zero of these shifts is unsure by about that much, and those from the blank were mostly more negative than the measured ones.", "threshold_shift_of_all_cells_V": {"mean": 0.078, "standard_error": 0.067, "cells": 119, "mean_from_the_stack_with_no_layer": 0.344}, "r2SCAN": {"vacuum_step_hafnia_less_silica_eV": -1.656, "slab_gap_eV": 3.917, "highest_filled_state_shares": {"O": 0.96, "Si": 0.01, "Hf": 0.0, "Ga": 0.01, "Sn": 0.01}, "lowest_empty_state_shares": {"O": 0.57, "Si": 0.07, "Hf": 0.02, "Ga": 0.18, "Sn": 0.16}, "threshold_shift_V": -0.347, "largest_force_left_eV_per_angstrom": 0.114, "dopants": {"Ga": {"effective_coordination_number": 4.17, "oxygen_bond_angstrom": 1.88, "share_of_its_oxygens_on_Si": 0.62, "share_of_its_oxygens_on_Hf": 0.38}, "Sn": {"effective_coordination_number": 4.68, "oxygen_bond_angstrom": 2.011, "share_of_its_oxygens_on_Si": 0.7, "share_of_its_oxygens_on_Hf": 0.2}}, "Si_O_Si_bridges": 37, "oxygens_on_one_Si": 22, "O_O_bonds": 0}, "structure_from_the_learned_potentials": {"cell_angstrom": [10.5, 10.5, 30.0], "elements": "O O Si O Si Si Si O O O O Si O O O O O O O Si O Si O Si O Si Si O O Si O Si O O O O O Si O O Si O Si Si O O Si O O O O Si Si O O O Si O Si O O O O O O O O Si O Si Si O Hf O O Hf O Hf O O Hf O Hf O O O O O Hf Hf O O Hf O O O O Hf O O Hf O O O O O O O Hf Hf O O O O Hf O Hf O Hf Hf O O Hf Hf Hf O O Hf O O Hf O Hf O O O O Hf O Hf O O O O O Ga O Ga O O O O O Ga O Ga Sn O O O Sn O Ga O Ga", "tags": "011100011011011010010101011011011011110001000101111110110001100010011101221111111222212112211211212112111122122121222221122211212222211122112121111111111111111111111", "positions_angstrom": [[1.367, 3.552, 9.505], [0.464, 5.318, 11.312], [6.773, 5.028, 9.996], [2.93, 6.302, 19.758], [2.68, 0.043, 7.71], [1.785, 3.06, 8.008], [7.221, 2.867, 6.393], [6.796, 8.335, 11.483], [8.901, 9.845, 11.455], [1.906, 1.447, 7.941], [7.451, 2.029, 12.688], [5.522, 7.39, 11.629], [5.672, 4.278, 9.096], [1.97, 8.177, 18.316], [5.687, 6.936, 13.224], [3.459, 10.0, 9.056], [0.73, 10.45, 12.284], [0.466, 3.497, 7.083], [2.461, 7.602, 9.035], [0.091, 3.116, 17.417], [6.526, 1.433, 5.992], [8.14, 7.116, 16.222], [8.234, 2.994, 7.746], [7.334, 9.777, 11.054], [9.153, 5.465, 7.016], [1.853, 5.935, 14.642], [5.592, 7.642, 17.348], [6.089, 9.77, 7.226], [6.168, 0.304, 11.563], [5.906, 1.418, 12.733], [8.081, 5.749, 9.334], [10.466, 9.367, 11.349], [9.781, 2.984, 11.242], [5.876, 3.805, 6.606], [4.698, 2.51, 12.569], [0.357, 7.915, 11.944], [5.845, 6.03, 10.854], [0.764, 3.73, 11.034], [10.291, 7.312, 8.329], [7.688, 7.738, 7.804], [4.943, 3.433, 7.917], [3.731, 4.956, 17.822], [8.811, 6.591, 8.136], [9.366, 3.856, 6.863], [3.839, 0.305, 6.562], [4.102, 8.107, 11.176], [5.399, 0.698, 6.958], [1.858, 3.162, 12.064], [8.771, 6.558, 12.285], [0.42, 6.076, 13.869], [5.209, 0.335, 16.772], [10.388, 6.43, 12.36], [8.362, 3.207, 12.01], [5.242, 8.067, 9.016], [7.352, 3.949, 11.024], [0.259, 1.564, 17.875], [3.756, 8.474, 9.587], [8.5, 3.417, 5.474], [6.584, 8.789, 8.393], [2.224, 1.046, 14.103], [10.011, 3.593, 16.045], [1.533, 9.385, 7.413], [3.312, 3.668, 7.706], [7.314, 9.8, 9.442], [2.282, 4.364, 14.803], [0.505, 9.265, 9.806], [5.182, 1.82, 8.149], [9.2, 9.677, 15.486], [8.51, 4.151, 13.374], [0.641, 0.649, 13.753], [1.046, 8.33, 8.592], [0.16, 10.113, 14.94], [8.476, 9.513, 22.992], [4.978, 0.448, 24.519], [8.667, 6.276, 17.465], [1.399, 10.462, 18.607], [1.434, 8.875, 20.859], [4.833, 5.331, 19.476], [8.47, 9.3, 20.827], [5.046, 9.332, 20.842], [10.314, 2.742, 20.463], [10.223, 5.381, 22.71], [1.472, 4.262, 22.996], [3.226, 0.125, 22.707], [3.224, 5.372, 22.701], [1.824, 6.664, 16.167], [10.226, 0.13, 22.699], [8.591, 10.474, 16.848], [1.754, 6.013, 18.186], [6.726, 6.848, 24.092], [1.474, 0.447, 24.52], [9.722, 3.708, 18.694], [5.101, 0.2, 18.867], [1.471, 2.889, 24.47], [5.085, 1.441, 20.569], [2.973, 6.659, 13.757], [4.971, 2.89, 24.474], [8.469, 5.3, 19.138], [3.224, 2.846, 22.514], [2.407, 10.37, 16.863], [6.761, 2.657, 20.346], [8.473, 5.7, 24.526], [6.768, 9.42, 18.942], [1.578, 3.738, 20.821], [3.56, 2.216, 18.548], [1.238, 1.257, 20.297], [10.224, 8.103, 22.513], [6.725, 8.102, 22.509], [6.652, 8.005, 20.426], [10.226, 6.851, 24.098], [4.975, 5.699, 24.515], [5.039, 6.848, 20.793], [10.226, 2.854, 22.512], [8.554, 4.02, 20.908], [3.226, 6.845, 24.089], [3.225, 8.098, 22.505], [10.226, 1.597, 24.094], [6.727, 0.129, 22.702], [6.726, 1.595, 24.097], [3.115, 2.164, 20.504], [8.651, 1.504, 20.365], [8.476, 0.447, 24.52], [1.475, 9.512, 22.991], [3.225, 1.595, 24.098], [10.122, 8.014, 20.37], [4.819, 3.902, 20.851], [8.474, 8.142, 24.466], [3.328, 8.257, 20.285], [4.974, 8.14, 24.463], [8.477, 2.889, 24.468], [4.974, 4.257, 22.995], [6.726, 5.376, 22.704], [8.475, 4.264, 22.998], [1.495, 3.945, 17.602], [7.528, 6.063, 15.191], [0.106, 6.298, 19.348], [1.477, 8.141, 24.464], [4.976, 9.511, 22.991], [6.797, 1.44, 18.68], [8.386, 0.075, 18.963], [1.477, 5.7, 24.521], [10.136, 9.448, 18.885], [6.72, 2.85, 22.517], [6.914, 8.177, 16.578], [8.323, 6.809, 20.435], [3.674, 0.46, 15.487], [3.754, 2.393, 15.593], [7.645, 5.891, 13.462], [7.986, 10.039, 14.48], [7.426, 2.485, 15.609], [9.336, 8.082, 15.72], [6.185, 6.728, 18.573], [4.495, 8.622, 18.112], [4.414, 7.445, 14.477], [3.18, 10.35, 19.592], [8.957, 2.903, 14.772], [3.012, 2.89, 13.646], [6.686, 4.277, 19.112], [10.141, 1.893, 13.803], [4.656, 6.928, 16.241], [6.826, 0.663, 15.668], [3.68, 9.063, 15.094], [3.259, 3.328, 17.093], [5.469, 0.664, 14.134], [2.87, 8.491, 16.694]]}, "structure_after_r2SCAN": {"cell_angstrom": [10.5, 10.5, 30.0], "elements": "O O Si O Si Si Si O O O O Si O O O O O O O Si O Si O Si O Si Si O O Si O Si O O O O O Si O O Si O Si Si O O Si O O O O Si Si O O O Si O Si O O O O O O O O Si O Si Si O Hf O O Hf O Hf O O Hf O Hf O O O O O Hf Hf O O Hf O O O O Hf O O Hf O O O O O O O Hf Hf O O O O Hf O Hf O Hf Hf O O Hf Hf Hf O O Hf O O Hf O Hf O O O O Hf O Hf O O O O O Ga O Ga O O O O O Ga O Ga Sn O O O Sn O Ga O Ga", "tags": "011100011011011010010101011011011011110001000101111110110001100010011101221111111222212112211211212112111122122121222221122211212222211122112121111111111111111111111", "positions_angstrom": [[1.367, 3.552, 9.505], [0.571, 5.357, 11.298], [6.783, 5.018, 9.987], [3.302, 6.15, 19.684], [2.68, 0.043, 7.71], [1.785, 3.06, 8.008], [7.221, 2.867, 6.393], [6.83, 8.345, 11.493], [8.948, 9.829, 11.447], [1.906, 1.447, 7.941], [7.575, 2.021, 12.662], [5.572, 7.381, 11.593], [5.672, 4.278, 9.096], [2.344, 8.043, 18.266], [5.871, 6.825, 13.165], [3.459, 10.0, 9.056], [0.813, 10.501, 12.195], [0.466, 3.497, 7.083], [2.461, 7.602, 9.035], [0.437, 2.977, 17.354], [6.526, 1.433, 5.992], [8.439, 7.018, 16.178], [8.234, 2.994, 7.746], [7.385, 9.777, 11.047], [9.153, 5.465, 7.016], [2.066, 5.916, 14.561], [5.898, 7.496, 17.278], [6.089, 9.77, 7.226], [6.241, 0.323, 11.545], [6.033, 1.431, 12.719], [8.081, 5.749, 9.334], [10.517, 9.379, 11.35], [9.845, 3.037, 11.231], [5.876, 3.805, 6.606], [4.833, 2.52, 12.569], [0.454, 7.958, 11.988], [5.842, 6.047, 10.778], [0.835, 3.761, 11.042], [10.291, 7.312, 8.329], [7.688, 7.738, 7.804], [4.943, 3.433, 7.917], [4.086, 4.828, 17.741], [8.811, 6.591, 8.136], [9.366, 3.856, 6.863], [3.839, 0.305, 6.562], [4.141, 8.109, 11.179], [5.399, 0.698, 6.958], [1.948, 3.187, 12.047], [8.898, 6.572, 12.301], [0.608, 6.067, 13.847], [5.501, 0.257, 16.721], [10.512, 6.453, 12.369], [8.434, 3.241, 12.002], [5.242, 8.067, 9.016], [7.372, 3.989, 11.063], [0.634, 1.429, 17.81], [3.756, 8.474, 9.587], [8.5, 3.417, 5.474], [6.584, 8.789, 8.393], [2.403, 0.998, 14.0], [10.283, 3.501, 16.031], [1.533, 9.385, 7.413], [3.312, 3.668, 7.706], [7.314, 9.8, 9.442], [2.501, 4.354, 14.727], [0.505, 9.265, 9.806], [5.182, 1.82, 8.149], [9.441, 9.593, 15.407], [8.62, 4.158, 13.367], [0.811, 0.642, 13.686], [1.046, 8.33, 8.592], [0.377, 10.056, 14.835], [8.866, 9.258, 22.927], [5.368, 0.194, 24.455], [8.995, 6.185, 17.418], [1.751, 10.304, 18.56], [1.809, 8.682, 20.792], [5.197, 5.141, 19.416], [8.851, 9.086, 20.766], [5.418, 9.11, 20.784], [10.7, 2.552, 20.397], [10.613, 5.126, 22.646], [1.861, 4.007, 22.931], [3.616, -0.13, 22.643], [3.614, 5.117, 22.637], [2.108, 6.62, 16.095], [10.616, -0.125, 22.635], [8.892, 10.389, 16.782], [2.131, 5.886, 18.099], [7.115, 6.593, 24.028], [1.863, 0.192, 24.456], [10.087, 3.54, 18.648], [5.48, 0.017, 18.798], [1.861, 2.634, 24.406], [5.479, 1.227, 20.505], [3.175, 6.645, 13.664], [5.36, 2.636, 24.41], [8.847, 5.122, 19.054], [3.613, 2.592, 22.449], [2.726, 10.267, 16.794], [7.139, 2.475, 20.271], [8.862, 5.446, 24.462], [7.142, 9.246, 18.9], [1.961, 3.526, 20.763], [3.913, 2.098, 18.51], [1.594, 1.053, 20.244], [10.614, 7.849, 22.449], [7.114, 7.847, 22.445], [7.023, 7.798, 20.359], [10.615, 6.596, 24.034], [5.365, 5.444, 24.451], [5.434, 6.614, 20.744], [10.616, 2.599, 22.448], [8.932, 3.822, 20.842], [3.616, 6.591, 24.024], [3.615, 7.843, 22.44], [10.616, 1.342, 24.029], [7.116, -0.126, 22.638], [7.116, 1.34, 24.033], [3.505, 1.926, 20.451], [9.033, 1.313, 20.294], [8.866, 0.192, 24.455], [1.865, 9.257, 22.927], [3.615, 1.34, 24.034], [10.493, 7.826, 20.299], [5.21, 3.686, 20.779], [8.864, 7.888, 24.401], [3.698, 8.076, 20.221], [5.364, 7.885, 24.399], [8.867, 2.634, 24.403], [5.364, 4.003, 22.93], [7.116, 5.122, 22.639], [8.865, 4.009, 22.933], [1.83, 3.826, 17.519], [7.783, 5.965, 15.176], [0.488, 6.128, 19.262], [1.867, 7.886, 24.4], [5.366, 9.256, 22.927], [7.168, 1.273, 18.609], [8.754, -0.103, 18.903], [1.867, 5.445, 24.457], [10.497, 9.268, 18.811], [7.11, 2.595, 22.452], [7.211, 8.074, 16.536], [8.698, 6.613, 20.355], [3.973, 0.388, 15.417], [3.942, 2.306, 15.52], [7.717, 5.908, 13.426], [8.202, 9.961, 14.429], [7.661, 2.455, 15.596], [9.604, 7.999, 15.635], [6.486, 6.567, 18.486], [4.839, 8.497, 18.056], [4.629, 7.348, 14.435], [3.553, 10.205, 19.531], [9.171, 2.936, 14.746], [3.133, 2.85, 13.596], [7.063, 4.115, 19.051], [10.326, 1.894, 13.786], [4.939, 6.82, 16.169], [7.104, 0.624, 15.624], [3.992, 8.994, 15.027], [3.588, 3.195, 17.065], [5.677, 0.657, 14.129], [3.178, 8.404, 16.618]]}, "run_times": ["melt and quench of 2 cells with the learned potential PET-MAD, 64 runs (165 atoms): 4,170 to 7,216 s each on 4 vCPUs (AMD EPYC).", "r²SCAN relaxation, 128 runs (165 atoms): 129 to 1,462 s each on 16 vCPUs (AMD EPYC, Intel Xeon).", "HSE06 single point, 4 runs (165 atoms): 573 to 1,313 s each on 16 vCPUs (AMD EPYC, Intel Xeon)."]}